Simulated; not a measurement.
{"formula": "ZrNiRh2", "space_group": "P4/mmm", "property": "magnetic ground state among collinear orders", "method": {"name": "r²SCAN", "program": "dft", "known_error": "On metals of V to Ni other than oxides and halides in our tests, it told rightly whether a magnet has a net moment or is an antiferromagnet in 82 of 96, made strong magnets' net moments 14% too large on average, and gave moments to 13 of 22 that have no magnetic order. Its competing phases and elements may have used any of our builds. Put on one zero, their energies agreed within 0.13 meV per atom in nine of ten, but about one magnetic run in fifty ended in another state."}, "notes": ["The moments are spins alone, and a site's is that within a sphere whose radius is about 0.4 of its atom's shortest bond.", "Moments that are too large can reverse the polarisation's sign, as they do in iron.", "In our tests r²SCAN made most magnetic metals' net moments too large, a few by over half. A weak moment can be several times too large, and even a large one may not be real."], "caution": "Some of these results are doubtful; see the notes after them.", "structure": {"cell": {"a": 3.93, "c": 3.761}, "sites": [["Zr", "1a", 0, 0, 0], ["Ni", "1c", 0.5, 0.5, 0], ["Rh", "2e", 0, 0.5, 0.5]], "relaxed_in": "r²SCAN", "starting_structure": "a calculated one from the Alexandria database"}, "values": {"magnetic_order": "ferromagnetic", "kind_of_order_is_decided_in_this_method": true, "net_moment_μB_per_formula_unit": 1.0, "magnetisation_T": 0.2, "site_moments_μB": {"Zr": -0.09, "Ni": 0.66, "Rh": 0.29}, "spin_polarisation_at_fermi_level_percent": -12, "list_of_orders": [{"order": "parallel spins", "energy_meV_per_magnetic_atom": 0}, {"order": "spins opposed in all of the Ni–Ni pairs at 3.76 Å (0.4 μB on Ni and no moment on Rh)", "energy_meV_per_magnetic_atom": 30}, {"order": "no moments", "energy_meV_per_magnetic_atom": 37}]}, "ground_state": {"method": "r²SCAN", "program": "dft", "energy_above_hull_meV_per_atom": 0}, "notes_on_the_results": {"notes": ["By their coarse meshes of k-points, the list's energies can be several meV off.", "The polarisation is averaged over about 0.1 eV, and is negative since it favours the minority spin.", "This is the lowest state found from 11 collinear starts. The list's distances and energies, per Ni, are from rougher runs with fewer k-points, on the structure relaxed from parallel spins. With the two compared states relaxed and with the full k-points, the best other state lies 27 meV per Ni higher."]}}